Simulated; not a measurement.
{"formula": "RbNdP4O12", "space_group": "C2/c", "property": "refractive index and optical absorption", "method": {"name": "r²SCAN by independent particles, moved to HSE06's gap, without excitons, local fields, phonons or spin–orbit coupling", "program": "our DFT code"}, "notes": ["The 4f electrons of Nd are held in the core, so every transition from or to them is missing, and the real crystal can absorb light below these onsets.", "The onsets share the error of HSE06's gap. In our tests on 19 crystals other than halides to which it gave over 6 eV, HSE06 missed the measured gap, mostly an edge of absorption, by 0.65 eV on average, and was usually too narrow.", "The remaining notes are on the crystal's structure and ground state.", "Nd is calculated as trivalent, with its 4f electrons held in the core, so their moment and levels are left out. Its PAW file is pslibrary's, regenerated with an added f projector that was set by agreement with VASP.", "The gap in r²SCAN is usually too narrow, but the 4f levels that are left out, above all Pr's and Tb's, can really lie inside a wide gap, and make the real one narrower still."], "values": {"refractive_index_at_long_wavelengths": 1.6, "electronic_permittivity": 2.57, "refractive_index_at_589_nm": 1.61, "refractive_index_at_589_nm_by_polarisation": {"along b": 1.6, "at 12° from a": 1.6, "at 33° from c": 1.63}, "birefringence_at_long_wavelengths": 0.026, "birefringence_at_589_nm": 0.027, "abbe_number": 78, "onset_of_direct_absorption_at_1_per_μm_eV": 7.93, "onset_above_band_gap_eV": 0.52, "onset_of_direct_absorption_at_10_per_μm_eV": 8.64, "direct_absorption_at_589_nm_per_μm": 0, "efficiency_of_an_ideal_solar_cell_0.5_μm_thick_by_direct_absorption_percent": 0.0}, "structure": {"cell": {"a": 7.905, "b": 12.802, "c": 10.685, "beta": 110.98}, "sites": [["Rb", "4e", 0, 0.1868, 0.25], ["Nd", "4e", 0, 0.8783, 0.25], ["P", "8f", 0.0388, 0.3339, 0.9922], ["P", "8f", 0.2167, 0.477, 0.441], ["O", "8f", 0.0624, 0.2528, 0.6064], ["O", "8f", 0.0674, 0.4316, 0.9098], ["O", "8f", 0.0977, 0.3753, 0.4376], ["O", "8f", 0.1488, 0.0089, 0.4208], ["O", "8f", 0.2066, 0.3037, 0.1049], ["O", "8f", 0.2234, 0.0318, 0.6749]], "relaxed_in": "r²SCAN", "starting_structure": "a measured one from the Crystallography Open Database"}, "ground_state": {"method": "r²SCAN", "program": "our DFT code", "energy_above_hull_meV_per_atom": 0, "magnetic_order_without_4f_moments": "none"}, "notes_on_the_results": {"notes": ["Every transition is moved up by 1.16 eV, which makes the least direct gap 7.41 eV, as in HSE06. That is also its band gap.", "The transition across r²SCAN's least direct gap, at Γ, is forbidden or nearly so: its Kane energy 2|p|²/m is under 0.01 eV. The first transition at that point whose mean Kane energy is 1 eV or more lies 1.18 eV higher.", "Direct absorption that is under 1 per μm, but can still matter in a thick piece, begins at the least direct gap of 7.41 eV.", "Some polarisation reaches 1 per μm at 7.91 eV, and at 8.31 eV all of them do, a spread of 0.41 eV. The first polarisation lies at 36° from c and the last at 5° from a, 71° apart. In between, the strongest absorption falls back to 1.2 per μm, at 8.22 eV.", "Up to 14 eV, the mean ε₂, smoothed, has a peak of 3.1 at 11.3 eV."], "on_the_method": {"known_error": "We have no test with 4f electrons held in the core, and in our tests on 54 other crystals with direct gaps over 1.2 eV, it missed the refractive index measured below the gap by 3% on average."}}, "run_times": {"this_property": ["Our DFT code, HSE06 single point with band energies (36 atoms, 12 k-points, bands at 5 k-points): 4.4 min on 16 vCPUs (AMD EPYC).", "Our DFT code, r²SCAN single point with independent-particle optics, 2 runs (36 atoms, 45 k-points): 35 s (1 k-point for the optics, 84 empty bands) and 5.8 min (125 empty bands) on 16 vCPUs (AMD EPYC).", "Together these used 2.9 vCPU-hours."]}}